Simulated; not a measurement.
{"formula": "Li3N", "space_group": "P6/mmm", "property": "an insulator's quasiparticle gap, with spin–orbit coupling", "method": {"name": "G₀W₀ with spin–orbit coupling, starting from the crystal as relaxed in r²SCAN", "program": "dft", "run_in": "G₀W₀ from r²SCAN", "as_run": ["G₀W₀ from r²SCAN, by the DFT code, on the structure that r²SCAN relaxed in the DFT code, with the screening's full dependence on frequency and without phonons."], "in_general": "One step of many-body perturbation theory corrects the band edges, usually r²SCAN's. With elements beyond Ni, each then moves as spin–orbit coupling moves it in r²SCAN. Excitons and phonons are left out. On 23 heavy-atom crystals it missed measured gaps by 0.2 eV on average and 0.9 at worst, mostly too wide. Beyond those, CsF's was 0.8 too narrow. Copper's filled d levels make gaps about 1 eV too narrow, probably partly because our basis is incomplete. The DFT code calculates the quasiparticle levels, and r²SCAN's with and without the coupling. Our own scripts extrapolate the first in plane waves and k-points, interpolate them onto the crystal's denser bands, and add the coupling's effect.", "caveats": ["No parameter was fitted to measurement, but r²SCAN is G₀W₀'s usual start here because it came nearest to measured gaps in tests, which may have included this crystal."]}, "notes": ["G₀W₀ from r²SCAN, by the DFT code, on the structure that r²SCAN relaxed in the DFT code, with the screening's full dependence on frequency and without phonons."], "values": {"band_gap_by_G₀W₀_in_eV": 2.3, "least_direct_gap_by_G₀W₀_in_eV": 2.51, "excess_of_the_least_direct_gap_over_the_band_gap_by_G₀W₀_in_eV": 0.2}, "structure": {"cell": {"a": 3.61, "c": 3.856}, "sites": [["Li", "1a", 0, 0, 0], ["Li", "2d", "1/3", "2/3", 0.5], ["N", "1b", 0, 0, 0.5]], "relaxed_in": "r²SCAN", "starting_structure": "a measured one from the Crystallography Open Database"}, "notes_on_the_results": {"notes": ["Band gap by G₀W₀: 2.30 eV, indirect, from A to Γ. The least direct gap is 2.51 eV, at Γ. No atom is heavy enough for spin–orbit coupling to matter, so it wasn't calculated.", "In r²SCAN, G₀W₀'s two edge states lie 1.48 eV apart. With bare exact exchange in place of r²SCAN's exchange and correlation they would lie 8.0 eV apart, so screening takes back 5.7 eV. The quasiparticles' weights Z are 0.70 at the top and 0.77 at the bottom.", "Convergence: 512 k-points, with the screening and the empty bands cut off at 100 eV, give an unconverged 1.85 eV. Extrapolating the mesh, from 216 and 512 points, changes that by 0.00 eV. Extrapolating the basis, by runs with harder PAW files and cutoffs of up to 600 eV on a coarser mesh, changes it by +0.45 eV. The numerical error is about ±0.06 eV, mostly from the basis."], "on_the_method": {"caveats": ["The numerical error is about ±0.06 eV, mostly from the basis."], "uncertainty_of_the_calculation": {"band gap": "0.06 eV"}}}, "run_times": {"this_calculation": ["G₀W₀@r²SCAN quasiparticle energies with their ground state, 6 runs (4 atoms): from 2 s (24 k-points, 106 bands, 100 eV screening cutoff) to 6.7 min (24 k-points, 1,459 bands, 600 eV screening cutoff) on 4 vCPUs (AMD EPYC), summing to 11 min.", "r²SCAN single point with band energies (4 atoms, 294 k-points, bands at 68 k-points): 1 s on 4 vCPUs (AMD EPYC).", "Together these used 43 vCPU-minutes."]}}